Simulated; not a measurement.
{"formula": "SrRhRuO6", "space_group": "P312", "property": "Bader charges", "method": {"name": "r²SCAN, with Bader's analysis of the density", "program": "our DFT code", "known_error": "In our tests on over 100 crystals, our DFT code's and VASP's mean charges of an element differed by 0.01 e in the median, and by about 0.3 e at most, in perchlorates, where our DFT code's match a calculation with all the electrons."}, "notes": ["A Bader charge is not an oxidation state: in a salt it's usually smaller, and in an alloy it also counts how the atoms share the space.", "Our own script averages the atoms' charges, and gives any maximum of the density on a bond between two like atoms of a non-metal or metalloid to those atoms.", "The remaining notes are on the crystal's structure and ground state.", "The ground state leaves out spin–orbit coupling, which is strong on Rh and Ru, and can change or remove the moments, and with them the order and any gap.", "r²SCAN can choose the wrong magnetic order, or give one to a crystal that really has none."], "caution": "The crystal's structure or ground state is in some doubt; see the notes after the results.", "structure": {"cell": {"a": 5.214, "c": 5.233}, "sites": [["Sr", "1a", 0, 0, 0], ["Rh", "1d", "1/3", "2/3", 0.5], ["Ru", "1f", "2/3", "1/3", 0.5], ["O", "6l", 0.3868, 0.0049, 0.2975]], "relaxed_in": "r²SCAN", "starting_structure": "a calculated one from the Alexandria database"}, "values": {"mean_charges_e": {"Sr": 1.72, "Rh": 1.76, "Ru": 2.19, "O": -0.94}, "mean_basin_volumes_Å3": {"Sr": 17.8, "Rh": 10.6, "Ru": 9.7, "O": 14.2}}, "ground_state": {"method": "r²SCAN", "program": "our DFT code", "energy_above_hull_meV_per_atom": 28, "magnetic_order": "antiferromagnetic"}, "notes_on_the_results": {"notes": ["The remaining notes are on the crystal's structure and ground state.", "Without a U, the gap in r²SCAN of a compound with moments on an open d shell can be several times too narrow."]}, "run_times": {"this_property": ["Our DFT code, r²SCAN single point with Bader charges (18 atoms, 500 k-points, spin-polarised): 35 s on 16 vCPUs (AMD EPYC)."]}}